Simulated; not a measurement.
{"series": "Ions by the loss of Br from CBrₙ, in the gas", "what_changes": "the number of Br ligands, n", "about": "These values are gathered from the members' own records, and the series may have further members that aren't given here. A pair of members is compared in the methods that have both. The methods disagree on it if two put it in opposite orders, each by more than any stated margin, and it's otherwise too close to tell if one is within that margin. Signs are counted likewise. A percentage is null where the mean size is within the margin. Agreement between methods doesn't show that they're right.", "quantities": [{"quantity": "the threshold at 0 K of dissociative attachment, with the electron on what is lost, in eV", "methods_and_checks": ["A threshold is the least energy that an electron has to bring for the parts at rest, with no barrier or resonance calculated, and a negative one means that the step gives out energy. Single points in PySCF, in a triple-zeta basis with diffuse functions (quadruple zeta for CCSD(T)), on ωB97X-D3(BJ) structures, with a shared spin–orbit shift and, unless the value is vertical, zero-point energy. A member may never have been made. Each ion has the lowest form that any start reached. Other isomers weren't searched for, and may lie lower. Thresholds of attachment aren't checked against measurements."], "members": [{"member": "e⁻ + CBr → C + Br⁻", "ωB97M-V": 0.08, "PBE0-D3(BJ)": 0.3, "r²SCAN-D4": 0.26, "B2GP-PLYP-D3(BJ)": 0.04, "CCSD(T)": 0.06}, {"member": "e⁻ + CBr2 → CBr + Br⁻", "ωB97M-V": -0.6, "PBE0-D3(BJ)": -0.51, "r²SCAN-D4": -0.55, "B2GP-PLYP-D3(BJ)": -0.61, "CCSD(T)": -0.62}, {"member": "e⁻ + CBr3 → CBr2 + Br⁻", "ωB97M-V": -1.0, "PBE0-D3(BJ)": -0.74, "r²SCAN-D4": -0.85, "B2GP-PLYP-D3(BJ)": -0.87, "CCSD(T)": -1.04}], "agreement": {"margin": 0.05, "all methods": {"on_each_member's_sign": {"agree": 2, "disagree": 0, "too_close_to_tell": 1}, "on_each_pair's_order": {"agree": 3, "disagree": 0}}, "PBE0-D3(BJ) against ωB97M-V": {"on_each_member's_sign": {"agree": 3, "disagree": 0}, "on_each_pair's_order": {"agree": 3, "disagree": 0}, "mean_difference": 0.19, "mean_absolute_difference_as_percent_of_the_mean_size": 33.9, "mean_absolute_difference_in_changes_between_members_as_percent_of_their_mean_size": 15.7}, "r²SCAN-D4 against ωB97M-V": {"on_each_member's_sign": {"agree": 3, "disagree": 0}, "on_each_pair's_order": {"agree": 3, "disagree": 0}, "mean_difference": 0.127, "mean_absolute_difference_as_percent_of_the_mean_size": 22.6, "mean_absolute_difference_in_changes_between_members_as_percent_of_their_mean_size": 12.0}, "B2GP-PLYP-D3(BJ) against ωB97M-V": {"on_each_member's_sign": {"agree": 2, "disagree": 0, "too_close_to_tell": 1}, "on_each_pair's_order": {"agree": 3, "disagree": 0}, "mean_difference": 0.0267, "mean_absolute_difference_as_percent_of_the_mean_size": 10.7, "mean_absolute_difference_in_changes_between_members_as_percent_of_their_mean_size": 15.7}, "CCSD(T) against ωB97M-V": {"on_each_member's_sign": {"agree": 3, "disagree": 0}, "on_each_pair's_order": {"agree": 3, "disagree": 0}, "mean_difference": -0.0267, "mean_absolute_difference_as_percent_of_the_mean_size": 4.8, "mean_absolute_difference_in_changes_between_members_as_percent_of_their_mean_size": 1.9}}}, {"quantity": "the threshold at 0 K of dissociative ionisation, in eV", "methods_and_checks": ["A threshold is the least energy that an electron has to bring for the parts at rest, with no barrier or resonance calculated, and a negative one means that the step gives out energy. Single points in PySCF, in a triple-zeta basis with diffuse functions (quadruple zeta for CCSD(T)), on ωB97X-D3(BJ) structures, with a shared spin–orbit shift and, unless the value is vertical, zero-point energy. A member may never have been made. Each ion has the lowest form that any start reached. Other isomers weren't searched for, and may lie lower. The check that follows covers only the members that are marked as within it. On 16 measured thresholds of dissociative ionisation (of halomethanes, three hydrides and three carbonyls), ωB97M-V is off by a mean of 0.25 eV (2.1%), which passes the limit of 3% that was set beforehand, as do its trends."], "members": [{"member": "e⁻ + CBr → C⁺ + Br + 2 e⁻", "ωB97M-V": 14.62, "PBE0-D3(BJ)": 15.08, "r²SCAN-D4": 15.26, "B2GP-PLYP-D3(BJ)": 14.6, "CCSD(T)": 14.52}, {"member": "e⁻ + CBr2 → CBr⁺ + Br + 2 e⁻", "note": "It's within the check.", "ωB97M-V": 11.32, "PBE0-D3(BJ)": 11.67, "r²SCAN-D4": 11.71, "B2GP-PLYP-D3(BJ)": 11.34, "CCSD(T)": 11.27}, {"member": "e⁻ + CBr3 → CBr2⁺ + Br + 2 e⁻", "ωB97M-V": 11.04, "PBE0-D3(BJ)": 11.15, "r²SCAN-D4": 11.05, "B2GP-PLYP-D3(BJ)": 11.01, "CCSD(T)": 11.06}], "agreement": {"margin": 0.05, "all methods": {"on_each_member's_sign": {"agree": 3, "disagree": 0}, "on_each_pair's_order": {"agree": 3, "disagree": 0}}, "PBE0-D3(BJ) against ωB97M-V": {"on_each_member's_sign": {"agree": 3, "disagree": 0}, "on_each_pair's_order": {"agree": 3, "disagree": 0}, "mean_difference": 0.307, "mean_absolute_difference_as_percent_of_the_mean_size": 2.5, "mean_absolute_difference_in_changes_between_members_as_percent_of_their_mean_size": 9.8}, "r²SCAN-D4 against ωB97M-V": {"on_each_member's_sign": {"agree": 3, "disagree": 0}, "on_each_pair's_order": {"agree": 3, "disagree": 0}, "mean_difference": 0.347, "mean_absolute_difference_as_percent_of_the_mean_size": 2.8, "mean_absolute_difference_in_changes_between_members_as_percent_of_their_mean_size": 17.6}, "B2GP-PLYP-D3(BJ) against ωB97M-V": {"on_each_member's_sign": {"agree": 3, "disagree": 0}, "on_each_pair's_order": {"agree": 3, "disagree": 0}, "mean_difference": -0.01, "mean_absolute_difference_as_percent_of_the_mean_size": 0.2, "mean_absolute_difference_in_changes_between_members_as_percent_of_their_mean_size": 1.4}, "CCSD(T) against ωB97M-V": {"on_each_member's_sign": {"agree": 3, "disagree": 0}, "on_each_pair's_order": {"agree": 3, "disagree": 0}, "mean_difference": -0.0433, "mean_absolute_difference_as_percent_of_the_mean_size": 0.5, "mean_absolute_difference_in_changes_between_members_as_percent_of_their_mean_size": 3.4}}}, {"quantity": "the threshold at 0 K of dissociative attachment, with the electron on what remains, in eV", "methods_and_checks": ["A threshold is the least energy that an electron has to bring for the parts at rest, with no barrier or resonance calculated, and a negative one means that the step gives out energy. Single points in PySCF, in a triple-zeta basis with diffuse functions (quadruple zeta for CCSD(T)), on ωB97X-D3(BJ) structures, with a shared spin–orbit shift and, unless the value is vertical, zero-point energy. A member may never have been made. Each ion has the lowest form that any start reached. Other isomers weren't searched for, and may lie lower. Thresholds of attachment aren't checked against measurements."], "members": [{"member": "e⁻ + CBr → C⁻ + Br", "ωB97M-V": 1.99, "PBE0-D3(BJ)": 2.16, "r²SCAN-D4": 2.11, "B2GP-PLYP-D3(BJ)": 2.1, "CCSD(T)": 2.08}, {"member": "e⁻ + CBr2 → CBr⁻ + Br", "ωB97M-V": 1.18, "PBE0-D3(BJ)": 1.2, "r²SCAN-D4": 1.15, "B2GP-PLYP-D3(BJ)": 1.16, "CCSD(T)": 1.19}, {"member": "e⁻ + CBr3 → CBr2⁻ + Br", "ωB97M-V": 0.35, "PBE0-D3(BJ)": 0.51, "r²SCAN-D4": 0.38, "B2GP-PLYP-D3(BJ)": 0.41, "CCSD(T)": 0.3}], "agreement": {"margin": 0.05, "all methods": {"on_each_member's_sign": {"agree": 3, "disagree": 0}, "on_each_pair's_order": {"agree": 3, "disagree": 0}}, "PBE0-D3(BJ) against ωB97M-V": {"on_each_member's_sign": {"agree": 3, "disagree": 0}, "on_each_pair's_order": {"agree": 3, "disagree": 0}, "mean_difference": 0.117, "mean_absolute_difference_as_percent_of_the_mean_size": 9.9, "mean_absolute_difference_in_changes_between_members_as_percent_of_their_mean_size": 9.1}, "r²SCAN-D4 against ωB97M-V": {"on_each_member's_sign": {"agree": 3, "disagree": 0}, "on_each_pair's_order": {"agree": 3, "disagree": 0}, "mean_difference": 0.04, "mean_absolute_difference_as_percent_of_the_mean_size": 5.1, "mean_absolute_difference_in_changes_between_members_as_percent_of_their_mean_size": 9.1}, "B2GP-PLYP-D3(BJ) against ωB97M-V": {"on_each_member's_sign": {"agree": 3, "disagree": 0}, "on_each_pair's_order": {"agree": 3, "disagree": 0}, "mean_difference": 0.05, "mean_absolute_difference_as_percent_of_the_mean_size": 5.4, "mean_absolute_difference_in_changes_between_members_as_percent_of_their_mean_size": 7.9}, "CCSD(T) against ωB97M-V": {"on_each_member's_sign": {"agree": 3, "disagree": 0}, "on_each_pair's_order": {"agree": 3, "disagree": 0}, "mean_difference": 0.0167, "mean_absolute_difference_as_percent_of_the_mean_size": 4.3, "mean_absolute_difference_in_changes_between_members_as_percent_of_their_mean_size": 8.5}}}]}